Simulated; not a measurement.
{"formula": "Eu2AgTe4", "space_group": "P-4m2", "property": "orbital make-up of the electronic states", "method": {"name": "r²SCAN+rVV10, with Löwdin's projections of the states", "program": "our DFT code", "known_error": "In our tests on 61 crystals, our DFT code and VASP agreed within 0.05 eV on a centre and 1 point on a share nine times in ten, but another choice of orbitals often changes a share by 10 to 60% of itself, and typically moves a centre by 0.1 eV, or by 0.3 for an early metal's d and 0.7 for a metal's p."}, "notes": ["Our DFT code projects the states on free atoms' orbitals, made orthogonal by Löwdin's method, and our own script averages over energy, so counts and shares are approximate.", "A shell's centre is the mean energy of the middle 80% of its filled states, over all its element's atoms, and its marks are the means around their 10% and 90% points. Its count includes its share of the bonds, so a formally empty shell has one too.", "Energies are from the Fermi level, and states are counted down to −12 eV, or −17 for Eu 5d, Te 5s and Te 5p. A shell may have gaps between its marks, so its centre is a mean and needn't be a level. Weight in a distant band can pull a mark far out, and the centre too.", "Densities of states are of both spins, and are converged to about 5%, except beside narrow peaks and in dips. Those at the Fermi level are averaged over about 0.1 eV, so beside a steep edge they take in its tail.", "The rest of the states lies in shells that aren't named, such as most elements' outer s, or in no orbital, as between the atoms. Most metals' empty p shells aren't projected on, so their neighbours' counts and shares take in part of that weight.", "The d shell of Eu is wide enough to take in part of the neighbours' states, so its weight in the filled states and at the Fermi level can be too high.", "These states are calculated without spin–orbit coupling, which would split Eu 4f and Te 5p.", "The remaining notes are on the crystal's structure and ground state.", "r²SCAN puts Eu's filled 4f levels too high, which narrows the gap of a compound of divalent Eu or closes it, and its volume can be 5% too small."], "caution": "The crystal's structure or ground state is in some doubt; see the notes after the results.", "values": {"filled_shells": {"Ag 4d": {"electrons_per_atom": 9.8, "centre_eV": -4.67, "lower_mark_eV": -5.2, "upper_mark_eV": -3.1}, "Eu 5d": {"electrons_per_atom": 1.7, "centre_eV": null, "lower_mark_eV": null, "upper_mark_eV": -1.2}, "Eu 4f": {"electrons_per_atom": 6.8, "centre_eV": -0.29, "lower_mark_eV": -0.4, "upper_mark_eV": -0.2}, "Te 5s": {"electrons_per_atom": 1.7, "centre_eV": -11.27, "lower_mark_eV": -12.7, "upper_mark_eV": -8.2}, "Te 5p": {"electrons_per_atom": 4.4, "centre_eV": -2.84, "lower_mark_eV": -5.2, "upper_mark_eV": -1.0}}, "states_at_the_fermi_level_per_eV_per_atom": 0.79, "mean_states_per_eV_per_atom_in_ranges_from_the_fermi_level": {"−1.5 to 0 eV": 1.71, "−0.3 to 0 eV": 3.47, "0 to 0.3 eV": 0.3, "0 to 1.5 eV": 0.17}, "shares_at_the_fermi_level_percent": {"Eu 4f": 73, "Te 5p": 21, "Eu 5d": 3, "Ag 4d": 1, "Te 5s": 1, "the rest": 1}, "states_at_the_fermi_level_per_eV_per_atom_of_its_element": {"Ag 4d": 0.059, "Eu 5d": 0.081, "Eu 4f": 2.02, "Te 5s": 0.014, "Te 5p": 0.29}}, "structure": {"cell": {"a": 4.458, "c": 10.46}, "sites": [["Ag", "1a", 0, 0, 0], ["Eu", "2g", 0, 0.5, 0.2538], ["Te", "1c", 0.5, 0.5, 0.5], ["Te", "1d", 0, 0, 0.5], ["Te", "2g", 0, 0.5, 0.839]], "relaxed_in": "r²SCAN+rVV10", "starting_structure": "a calculated one, made by putting other elements into a structure from the Materials Project or the Crystallography Open Database and relaxing it with the learned potential PET-OMat"}, "ground_state": {"method": "r²SCAN+rVV10", "program": "our DFT code", "energy_above_hull_meV_per_atom": 0, "magnetic_order": "ferromagnetic"}, "notes_on_the_results": {"notes": ["Part of Eu 5d lies far down, among the s bands, which pull its lower mark down to −11.3 eV, and can pull its centre too, which comes out at −3.87 eV, so neither is given as a value.", "Within 1.5 eV of the Fermi level the density of states, per eV and atom and averaged over about 0.1 eV, is highest (6.96) at −0.30 eV. It stays above half of that from −0.42 to −0.18 eV. Within 1.5 eV of the Fermi level it is lowest (0.12) at +0.75 eV.", "The remaining notes are on the crystal's structure and ground state.", "r²SCAN+rVV10 can choose the wrong magnetic order in a metal."]}, "run_times": {"this_property": ["Our DFT code, r²SCAN+rVV10 single point with density of states (7 atoms, 256 k-points, 1,575-point k-mesh for the density of states, spin-polarised): 1.9 min on 16 vCPUs (Intel Xeon)."]}}